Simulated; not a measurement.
{"formula": "Sc6Ir5Au", "space_group": "Cmmm", "property": "magnetic ground state among collinear orders", "method": {"name": "r²SCAN", "program": "dft", "known_error": "On metals with no moment on V to Ni or in an f shell in our tests, it told rightly whether a magnet has a net moment or is an antiferromagnet in 4 of 7, gave moments to 7 of 18 that have no magnetic order, and made weak magnets' moments several times too large. Its competing phases and elements may have used any of our builds. Put on one zero, their energies agreed within 0.13 meV per atom in nine of ten, but about one magnetic run in fifty ended in another state."}, "notes": ["The moments are spins alone, and a site's is that within a sphere whose radius is about 0.4 of its atom's shortest bond.", "A label such as Ir1 counts that element's sites, in the structure's order.", "The polarisation is averaged over about 0.1 eV.", "The values leave out spin–orbit coupling."], "caution": "Some of these results are doubtful; see the notes after them.", "values": {"magnetic_order": "ferromagnetic", "kind_of_order_is_decided_in_this_method": false, "net_moment_μB_per_formula_unit": 0.4, "magnetisation_T": 0.023, "site_moments_μB": {"Ir1": 0.17, "Ir2": 0.17}, "spin_polarisation_at_fermi_level_percent": 10, "list_of_orders": [{"order": "parallel spins", "energy_meV_per_magnetic_atom": 0}, {"order": "no moments", "energy_meV_per_magnetic_atom": 1.0}]}, "structure": {"cell": {"a": 4.619, "b": 13.857, "c": 6.385}, "sites": [["Sc", "4k", 0, 0, 0.2449], ["Sc", "8n", 0, 0.3306, 0.2486], ["Ir", "2b", 0.5, 0, 0], ["Ir", "4i", 0, 0.1662, 0], ["Ir", "4j", 0, 0.1666, 0.5], ["Au", "2c", 0.5, 0, 0.5]], "relaxed_in": "r²SCAN", "starting_structure": "a calculated one from the Alexandria database"}, "ground_state": {"method": "r²SCAN", "program": "dft", "energy_above_hull_meV_per_atom": 35}, "notes_on_the_results": {"notes": ["By their coarse meshes of k-points, the list's energies can be several meV off.", "The magnetic order is undecided, since the lowest states are too close to rank with confidence. One of them has no moments, and the values are for another. DFT often gives a metal weak moments that the real one lacks, so this one's may not be real.", "No state is clearly lower than this one, of those found from 14 collinear starts. The list's distances and energies, per magnetic atom, are from rougher runs with fewer k-points, on the structure relaxed from parallel spins. With the two compared states relaxed and with the full k-points, the best other state lies 3.8 meV per magnetic atom higher. One rougher run, whose opposed spins are slight within the atomic spheres, ended 0.1 meV per magnetic atom above parallel spins, and isn't counted among the other states. The atoms that count as magnetic here are 3/5 of the Ir.", "Its states at the Fermi level have no value with spin–orbit coupling, since the ground state and the further runs with it and without it don't all have the same net moment, which may or may not be the coupling's doing."]}}